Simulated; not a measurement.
{"formula": "InGa5", "space_group": "Cmmm", "property": "plasma frequency and Fermi velocity", "method": {"name": "r²SCAN", "program": "The DFT code and BoltzTraP2 26.3.1", "known_error": "In our tests on 28 metals, its plasma frequencies missed the measured ones by 13% in the median and were mostly too high, most of all in the magnets Fe and FeSn, at 1.7 and 2.6 times the measured."}, "notes": ["The sums over the Fermi surface are at 300 K, without spin–orbit coupling. The plasma frequency is Drude's, unscreened. All electrons are taken to have one mean free path λ, which isn't calculated. Correlations that make electrons heavier are left out."], "caution": "Some of these results are doubtful; see the notes after them.", "structure": {"cell": {"a": 4.669, "b": 12.237, "c": 4.068}, "sites": [["In", "2a", 0, 0, 0], ["Ga", "2c", 0.5, 0, 0.5], ["Ga", "4i", 0, 0.3341, 0], ["Ga", "4j", 0, 0.1804, 0.5]], "relaxed_in": "r²SCAN", "starting_structure": "a calculated one from the Alexandria database"}, "values": {"plasma_frequency_eV": 10.63, "rms_fermi_velocity_1e5_m_per_s": 15.3, "resistivity_times_mean_free_path_1e-16_ohm_m2": 6.89, "lowest_plasma_frequency_eV": 10.25, "highest_plasma_frequency_eV": 10.92, "resistivity_times_mean_free_path_along_best_axis_1e-16_ohm_m2": 6.62, "resistivity_times_mean_free_path_along_worst_axis_1e-16_ohm_m2": 7.34}, "ground_state": {"method": "r²SCAN", "program": "dft", "energy_above_hull_meV_per_atom": 134, "magnetic_order": "none"}, "notes_on_the_results": {"notes": ["The plasma frequency is 10.92 eV along c, 10.72 along a and 10.25 along b, with a root mean square of 10.63. On their own k-mesh, these sums have 0.36 states per eV and atom at the Fermi level.", "The resistivity times λ is 6.62 × 10⁻¹⁶ Ω m² along c, 6.76 along a and 7.34 along b, with a harmonic mean of 6.89.", "A check of the slopes at some points suggests that the interpolation makes the plasma frequency about 4% too low."]}, "run_times": {"this_property": ["r²SCAN single point with band energies (6 atoms, 400 k-points, bands at 115 k-points): 14 s on 4 vCPUs (AMD EPYC).", "r²SCAN single point with band energies, 16 runs (6 atoms, 400 k-points): from 7 s (bands at 288 k-points) to 29 s (bands at 2,510 k-points) on 16 vCPUs (AMD EPYC), summing to 4.2 min.", "BoltzTraP2, band interpolation and Boltzmann transport, 4 runs (6 atoms, 7 bands): from 8 s (288 irreducible k-points) to 22 s (1,962 irreducible k-points) on 4 vCPUs (AMD EPYC), summing to 51 s.", "BoltzTraP2, band interpolation and Boltzmann transport, 2 runs (6 atoms, 7 bands): 1.8 min (5,457 irreducible k-points) and 15 min (15,065 irreducible k-points) on 32 vCPUs (Intel Xeon).", "Together these used 10 vCPU-hours."]}}